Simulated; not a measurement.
{"formula": "CuZn", "space_group": "Pm-3m", "property": "Bader charges", "method": {"name": "r²SCAN, with Bader's analysis of the density", "program": "our DFT code", "known_error": "In our tests on over 100 crystals, our DFT code's and VASP's mean charges of an element differed by 0.01 e in the median, and by about 0.3 e at most, in perchlorates, where our DFT code's match a calculation with all the electrons."}, "notes": ["A Bader charge is not an oxidation state: in a salt it's usually smaller, and in an alloy it also counts how the atoms share the space.", "Our own script averages the atoms' charges, and gives any maximum of the density on a bond between two like atoms of a non-metal or metalloid to those atoms.", "Electrons between the atoms, as in an electride, count as an atom's unless the density has a maximum there."], "caution": "The crystal's structure or ground state is in some doubt; see the notes after the results.", "structure": {"cell": {"a": 2.919}, "sites": [["Cu", "1a", 0, 0, 0], ["Zn", "1b", 0.5, 0.5, 0.5]], "relaxed_in": "r²SCAN", "starting_structure": "a calculated one from the Alexandria database"}, "values": {"mean_charges_e": {"Cu": -0.17, "Zn": 0.17}, "mean_basin_volumes_Å3": {"Cu": 12.7, "Zn": 12.2}}, "ground_state": {"method": "r²SCAN", "program": "our DFT code", "energy_above_hull_meV_per_atom": 2, "magnetic_order": "none"}, "notes_on_the_results": {"notes": ["The remaining notes are on the crystal's structure and ground state.", "The crystal's relaxation began in space group P4/mmm with 2 atoms in the primitive cell, and ended within 0.03 Å of the higher symmetry of space group Pm-3m.", "Learned potentials relaxed some other structures of this formula and put them higher, and DFT didn't calculate them, so one may still be lower."]}, "run_times": {"this_property": ["Our DFT code, r²SCAN single point with Bader charges (2 atoms, 8,192 k-points): 9 s on 4 vCPUs (AMD EPYC)."]}}